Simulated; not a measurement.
{"formula": "HoMn6Sn6", "space_group": "P6/mmm", "property": "magnetic ground state among collinear orders", "method": {"name": "r²SCAN", "program": "our DFT code", "known_error": "On metals of V to Ni other than oxides and halides in our tests, it told rightly whether a magnet has a net moment or is an antiferromagnet in 82 of 96, made strong magnets' net moments 14% too large on average, and gave moments to 13 of 22 that have no magnetic order. Its competing phases and elements may have used one too. Put on one zero, their energies agreed within 0.13 meV per atom in nine of ten, but about one magnetic run in fifty ended in another state."}, "notes": ["The moments are spins alone, and a site's is that within a sphere whose radius is about 0.4 of its atom's shortest bond.", "A label such as Sn2 counts that element's sites, in the structure's order.", "The values with spin–orbit coupling rest on a further run, with no atom moved and the spins started along c. All the others leave it out. That run, and the one without it on the same k-points, are VASP's in r²SCAN, since our DFT code can't add it with our PAW files that hold 4f electrons in the core. VASP's hold them there too.", "Ho is calculated as trivalent, with its 4f electrons held in the core, so their moment and levels are left out. Its PAW file is pslibrary's, regenerated with an added f projector that was set by agreement with VASP.", "The ground state's values with spin–orbit coupling are our DFT code's without it, plus the changes that VASP finds in r²SCAN, since our DFT code can't add it with our PAW files that hold 4f electrons in the core.", "r²SCAN can give a metal moments that are too large, or that the real one lacks, and can choose the wrong order.", "r²SCAN's large moments on Mn made several metals' volumes over 5% too large in our tests."], "caution": "Some of these results are doubtful; see the notes after them.", "values": {"magnetic_order_without_4f_moments": "antiferromagnetic", "kind_of_order_is_decided_in_this_method": false, "net_moment_without_4f_moments_μB_per_formula_unit": 0.0, "site_moments_without_4f_moments_μB": {"Mn": [3.64, -3.64, 3.56, -3.56], "Sn2": [0.08, -0.08]}, "with_spin_orbit": {"sizes_of_spin_moments_without_4f_moments_μB": {"Mn": 3.59}}, "without_it_on_the_same_k_points": {"sizes_of_spin_moments_without_4f_moments_μB": {"Mn": 3.59}}, "list_of_orders": [{"order": "spins opposed in none of the Mn–Mn pairs at 2.83 Å, all at 4.50 Å and none at 4.62 Å", "energy_meV_per_magnetic_atom": -0.3}, {"order": "parallel spins", "energy_meV_per_magnetic_atom": 0}, {"order": "the ground state's order (spins opposed in 1/3 of the Mn–Mn pairs at 2.83 Å, 2/3 at 4.50 Å and 1/3 at 4.62 Å)", "energy_meV_per_magnetic_atom": 4.9}, {"order": "spins opposed in none of the Mn–Mn pairs at 2.83 Å, all at 4.50 Å and all at 4.62 Å", "energy_meV_per_magnetic_atom": 22}]}, "structure": {"cell": {"a": 5.64, "c": 9.074}, "sites": [["Ho", "1a", 0, 0, 0], ["Mn", "6i", 0.5, 0, 0.2469], ["Sn", "2c", "1/3", "2/3", 0], ["Sn", "2d", "1/3", "2/3", 0.5], ["Sn", "2e", 0, 0, 0.338]], "relaxed_in": "r²SCAN", "starting_structure": "a calculated one from the Materials Project"}, "measured": ["The measured magnetic order is ferrimagnetic (quoted by Asaba et al., arXiv:2007.14436, 2020). The calculation holds the 4f electrons of Ho in the core, and so leaves out their moments.", "A real order can be non-collinear, or repeat over a longer distance than any of the few arrangements that are calculated."], "ground_state": {"method": "r²SCAN", "program": "our DFT code", "energy_above_hull_meV_per_atom": 2}, "notes_on_the_results": {"notes": ["By their coarse meshes of k-points, the list's energies can be several meV off.", "The magnetic order is undecided, since the lowest states are too close to rank with confidence. One of them has a net moment of 20.7 μB per formula unit, and the values are for another. Spins are opposed in 1/3 of the Mn–Mn pairs at 2.82 Å. The spins form (101) layers 2.2 Å apart, two up and two down.", "This is the lowest state found from 14 collinear starts. The list's distances and energies, per Mn, are from rougher runs with fewer k-points, on the structure relaxed from parallel spins. With the two compared states relaxed and with the full k-points, this state lies 2.8 meV per Mn below parallel spins. The order that is lowest in the list ends 3.2 meV per Mn above this one. The list leaves out further states, from +24 up.", "In its magnetic order, a distortion strains the crystal by up to 0.5% and shifts atoms by up to 0.03 Å, which is averaged out in the structure that is given."]}}